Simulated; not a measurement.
{"formula": "AlN", "space_group": "P4_2/mnm", "property": "point defect", "of": {"defect": "Al vacancy"}, "method": {"name": "r²SCAN supercell at one k-point, searched from several starting structures in PBEsol, corrected for its size, and set against HSE06's band edges", "program": "VASP 6.6.1, with our DFT code for the band edges and the permittivity, and pydefect 0.10.1 for the correction", "known_error": "This sort of defect wasn't checked systematically, but donors' levels deeper than 0.1 eV were 0.4 eV from measured ones on average, and anion vacancies' 0.6 eV, and localised holes were up to 0.8 eV too deep; formation energies were 0.5 eV off for Schottky and Frenkel pairs, nearly all in halides, and a like calculation of neutral oxygen vacancies was 0.8 eV off."}, "notes": ["Charges from +3 to −3 were calculated, in a supercell of 64 atoms whose images lie 9.7 Å apart. There, at one mean-value k-point, away from Γ, VASP relaxed 39 defect structures with PBEsol, and then, with r²SCAN, the best at each charge that the defect held. A relaxation stops, often at its first step in the second functional, once it is predicted to gain under 4 meV more in the first or 8 meV in the second, and that gain is counted. One that runs out of steps may have up to 50 meV left. The size correction (after Kumagai and Oba) uses a static permittivity of 6.9 to 8.3 by axis.", "The remaining notes are on the crystal's structure and ground state.", "The gap in r²SCAN is typically 20 to 30% too narrow, by our tests."], "caution": "Some of these results are doubtful; see the notes after them.", "structure": {"cell": {"a": 5.286, "c": 3.1}, "sites": [["Al", "4f", 0.1768, 0.1768, 0], ["N", "4g", 0.1848, 0.8152, 0]], "relaxed_in": "r²SCAN", "starting_structure": "a calculated one from the Open Quantum Materials Database"}, "values": {"host_band_gap_eV": 5.2, "stable_charges": null, "transition_levels": [{"charges": "-1/-2", "above_valence_band_eV": null, "below_conduction_band_eV": null}, {"charges": "-2/-3", "above_valence_band_eV": 3.48, "below_conduction_band_eV": 1.72, "kind": "hole localised at the defect"}], "formation_energy_with_fermi_level_at_valence_band_top_eV": {"+2": 6.75, "-1": null, "-2": 11.9, "-3": 15.38}, "formation_energy_with_fermi_level_in_mid_gap_eV": 6.69, "growth_for_these_energies": {"favours_the_defect": "most", "chemical_potentials_from_elements_at_0_K_eV": {"Al": -2.17}, "in_equilibrium_with": ["N₂ gas at 1000 K and 1 bar"]}, "opposite_growth": {"chemical_potentials_from_elements_at_0_K_eV": {"Al": 0.0}, "in_equilibrium_with": ["elemental Al"], "adds_to_formation_energy_eV": 2.17}, "unpaired_electrons": {"-2": 1, "-3": 0}, "capture_of_a_carrier": {"charge_before": -2, "captures": "electron", "zero_phonon_line_eV": 1.72, "relaxation_energy_eV": 0.68, "mean_phonon_energy_meV": 84, "huang_rhys_factor": 8.1, "classical_barrier_to_nonradiative_capture_eV": 0.4, "emission_peak_if_radiative_eV": 1.04, "emission_width_at_300_K_eV": 0.58}}, "ground_state": {"method": "r²SCAN", "program": "our DFT code", "energy_above_hull_meV_per_atom": 33, "magnetic_order": "none"}, "notes_on_the_results": {"notes": ["Aligned by the mean electrostatic potential, HSE06's valence-band top lies 0.66 eV below r²SCAN's, and its conduction-band bottom 0.04 eV above r²SCAN's, whose gap is 4.51 eV with the supercell's settings. Unless it is said below, a deep level stays put while those edges move, so its depth changes by that edge's shift.", "At the level (−2/−3) the hole is localised on a single N (one with 3 Al neighbours). Its energy is taken from the orbital that it empties, in the distorted cell with that orbital filled, since r²SCAN would spread it out, and moves with the valence-band top from r²SCAN to HSE06.", "At a charge of −3, its 4 nearest N (at first 1.86 to 1.91 Å away) move about 0.25 Å outwards. At a charge of +2, with one unpaired electron and 64% of the atoms' spin on one N, one N atom nearby moves 2.3 Å, into the empty site, and then has 3 N at 1.44 Å. At a charge of −2 the defect has the localised hole. 73% of its orbital is on one N, with 7% on another N nearby. The first N's 3 bonds to Al, of 1.77 to 1.81 Å, lengthen by 0.06 Å.", "At a charge of −2 the defect can capture an electron from the conduction-band bottom, which frees 1.72 eV. The atoms then move, by 1.0 amu^½ Å in mass-weighted distance, and give 0.68 eV to phonons, so the emission peaks at 1.04 eV. Of that relaxation, 0.23 eV is the correction for the cell's size, mostly for the ions' polarisation beyond it. The motion and its forces are only those within the cell. By the forces that set off that motion, the phonons' mean energy is 84 meV, and so the Huang–Rhys factor is 8.1. That makes the band 0.56 eV wide at half its height in the cold, and 0.58 eV at 300 K. The two states' parabolas cross 0.40 eV up, which is the classical barrier to capture without light. Any error in HSE06's gap passes into these energies. Stiff modes rule the phonons' mean energy, so the Huang–Rhys factor is a lower bound. In our tests in GaN, this method's emission peaks were 0.15 to 0.9 eV too low.", "At a charge of −1 at least one starting structure didn't settle, or rearranged the whole cell, and is left out. At a charge of −1 or above, the vacancy's holes can bond the anions around it in many ways. So further starting structures brought those anions together, or moved one towards the empty site. The most promising new structures, if any, were also relaxed in r²SCAN, and count where it finds them clearly lower. A still lower one isn't ruled out.", "These further numbers aren't settled. States at a charge of +3, +1, 0 and −1 aren't counted, since this method can't put a further, loosely held hole on the same footing as the trapped first one. If they are counted, then by r²SCAN's own states, at +3, +2, +1, 0, −1, −2 and −3, without the trapped one, (+2/+1) lies 0.13 eV inside the valence band, (+3/+1) lies 0.39 eV above the valence-band top, (+1/0) lies 0.79 eV above the valence-band top, (0/−1) lies 2.14 eV above the valence-band top and (−1/−2) lies 2.59 eV above the valence-band top.", "With the Fermi level at the valence-band top, N on Al's site and a distant vacancy of N together cost 1.2 eV less, so there this vacancy may turn into such a pair. Whether a charge more positive than −1 is stable isn't known, since that turns on an energy that this method can't give.", "These numbers aren't settled, and are only for information. The charges that came out stable are +2, −2 and −3. With the Fermi level at the valence-band top, the formation energy came out at 11.65 eV or less at a charge of −1. A bound isn't a run's energy, but that of the next charge with a weakly bound carrier added. Counted from the valence-band top, the runs put the level (+2/−2) at 1.29 eV.", "N₂ is taken as no richer than at 1000 K and 1 bar, and all else is at 0 K. With the Fermi level less than 0.08 eV below the conduction-band bottom its energy is below zero, so it would form until it had pushed the Fermi level back.", "The size correction reaches 3.3 eV, so the energy at a charge of −3 is less sure. At a charge of +2 it has in effect become N on Al's site beside a vacancy of N. No barrier to that change was calculated, so a plain vacancy may persist, with other levels. Only the nearest neighbours are listed, so longer bonds may be left out. HSE06 often makes so wide a gap too narrow, by a few tenths of an eV or, in the widest, by over 2 eV, so levels may lie further from one edge or both than is given, and one just inside the true gap may be missed. The edges' error also passes into the formation energies of charged states, and of those with a shallow or localised carrier.", "The remaining notes are on the crystal's structure and ground state.", "The crystal lies 33 meV per atom above another structure of this formula, a measured one (COD 9008860) in space group P6_3mc."]}, "run_times": {"this_property": ["Our DFT code, r²SCAN single point (8 atoms, 90 k-points): 4 s on 4 vCPUs (AMD EPYC).", "Our DFT code, HSE06 single point with band energies (8 atoms, 54 k-points, bands at 1 k-point): 7 s on 16 vCPUs (AMD EPYC).", "Our DFT code, r²SCAN single point with band energies (8 atoms, 250 k-points, bands at 4 k-points): 5 s on 4 vCPUs (AMD EPYC).", "Our DFT code, r²SCAN DFPT Γ-point phonons, permittivity and Born charges with their ground state (8 atoms, 90 k-points, further k-points of its own for the field's response): 16 s on 4 vCPUs (AMD EPYC).", "pydefect, finite-size charge corrections, 49 runs: 1 to 3 s each on 4 vCPUs, summing to 1.7 min.", "Its runs, timed or not, include those on the perfect crystal, and any on an element, but not those behind its hull of competing phases."]}}